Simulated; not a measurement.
{"formula": "CuGa2SeS3", "space_group": "P1", "property": "plasma frequency and Fermi velocity", "method": {"name": "r²SCAN", "program": "The DFT code and BoltzTraP2 26.3.1", "known_error": "In our tests on 28 metals, its plasma frequencies missed the measured ones by 13% in the median and were mostly too high, most of all in the magnets Fe and FeSn, at 1.7 and 2.6 times the measured."}, "notes": ["BoltzTraP2 interpolated the bands from 724 irreducible k-points. The sums over the Fermi surface are at 300 K, without spin–orbit coupling. The plasma frequency is Drude's, unscreened. All electrons are taken to have one mean free path λ, which isn't calculated. Correlations that make electrons heavier are left out.", "These are the figures of the magnetic order that is given, and can change much with that order.", "The remaining notes are on the crystal's structure and ground state.", "r²SCAN can give a metal moments that are too large, or that the real one lacks, and can choose the wrong order."], "values": {"plasma_frequency_eV": 1.5, "rms_fermi_velocity_1e5_m_per_s": 1.96, "resistivity_times_mean_free_path_1e-16_ohm_m2": 48.6, "lowest_plasma_frequency_eV": 1.42, "highest_plasma_frequency_eV": 1.57, "resistivity_times_mean_free_path_along_best_axis_1e-16_ohm_m2": 44.9, "resistivity_times_mean_free_path_along_worst_axis_1e-16_ohm_m2": 51.9, "spin_polarisation_of_current_percent": -76}, "structure": {"cell": {"a": 5.355, "b": 5.391, "c": 6.327, "alpha": 113.67, "beta": 114.67, "gamma": 90.48}, "sites": [["Cu", "1a", 0, 0, 0], ["Ga", "1a", 0.5201, 0.491, 0.0096], ["Ga", "1a", 0.7782, 0.2543, 0.5176], ["Se", "1a", 0.3811, 0.8676, 0.2752], ["S", "1a", 0.1509, 0.1178, 0.7584], ["S", "1a", 0.6437, 0.6211, 0.7576], ["S", "1a", 0.9013, 0.3785, 0.2648]], "relaxed_in": "r²SCAN", "starting_structure": "a calculated one from the Open Quantum Materials Database"}, "ground_state": {"method": "r²SCAN", "program": "dft", "energy_above_hull_meV_per_atom": 83, "magnetic_order": "ferromagnetic"}, "notes_on_the_results": {"notes": ["The plasma frequency is 1.57 eV at 15° from c, 1.50 at 20° from b and 1.42 at 17° from the normal to the bc plane, with a root mean square of 1.50.", "The resistivity times λ is 44.9 × 10⁻¹⁶ Ω m² at 16° from c, 49.5 at 20° from [1−10] and 51.9 at 20° from [111], with a harmonic mean of 48.6.", "The mean plasma frequency is 0.51 eV for the majority spin and 1.40 eV for the minority spin, which add in squares. In these sums the two spins have 0.07 and 0.40 states per eV and atom, with root-mean-square velocities of 1.70 and 2.00 × 10⁵ m/s. With one relaxation time, the current's spin polarisation is 76%, in favour of the minority spin."]}, "run_times": {"this_property": ["r²SCAN single point with band energies, 3 runs (7 atoms, 768 k-points, spin-polarised): from 57 s (bands at 284 k-points) to 67 s (bands at 320 k-points) on 16 vCPUs (AMD EPYC), summing to 3.2 min.", "BoltzTraP2, band interpolation and Boltzmann transport, 2 runs (7 atoms): 3 s (6 bands, 284 irreducible k-points) and 4 s (7 bands, 724 irreducible k-points) on 4 vCPUs (Intel Xeon).", "Together these used 51 vCPU-minutes."]}}